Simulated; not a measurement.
{"formula": "CdZnSe2", "space_group": "Cm", "property": "phonon spectrum", "method": {"name": "harmonic phonons by finite displacements in r²SCAN+rVV10", "program": "The DFT code for the forces and phonopy 4.13 for the interpolation, with our own scripts for the force constants and sums", "known_error": "In our tests of r²SCAN on insulators without moments, the highest optical frequency at Γ, without any longitudinal shift, was typically 1.3% from the measured one (91 crystals) and the entropy at 298 K 1.2% (62), with nine in ten within about 6 and 4%, but one soft polar mode was 30% too low."}, "notes": ["The force constants are from frozen waves at 6 distinct wavevectors, on a superlattice that is at least 8 Å across.", "The LO–TO splitting is from Born charges and ε∞ found by perturbation theory with r²SCAN.", "The optical frequencies at Γ are without the shift of the longitudinal modes.", "The sums over the modes are given whether or not the crystal survives to each temperature, and leave out anharmonicity and thermal expansion.", "An instability between the calculated wavevectors could be missed, as could a weak one to a uniform strain.", "The Debye temperature is that of a Debye spectrum with the same mean frequency, and can lie far from the usual one, which rests on the sound waves.", "The dispersion's lines are in the reciprocal axes of the conventional cell, and run from Γ up to the wave that doubles the primitive cell. A point with * is interpolated, which is least sure for the lowest branches, and can make a real mode imaginary. At ζ = 0 the longitudinal modes have their shift for that direction. On a superlattice under 10 Å across, a low mode with * can be off by half or more, as one was in our test of HfVGe. Here the interpolation may well make the lowest modes too soft.", "Wavevectors q are in the reciprocal axes of the conventional cell.", "The remaining notes are on the crystal's structure and ground state.", "The gap in r²SCAN+rVV10 is typically 20 to 30% too narrow, by our tests."], "caution": "Some of these results are doubtful; see the notes after them.", "structure": {"cell": {"a": 13.726, "b": 4.123, "c": 7.23, "beta": 99.62}, "sites": [["Cd", "2a", 0, 0, 0], ["Cd", "2a", 0.2438, 0, 0.7335], ["Zn", "2a", 0.4926, 0, 0.484], ["Zn", "2a", 0.7485, 0, 0.2447], ["Se", "2a", 0.1949, 0, 0.0709], ["Se", "2a", 0.4381, 0, 0.7878], ["Se", "2a", 0.6731, 0, 0.5285], ["Se", "2a", 0.9295, 0, 0.3179]], "relaxed_in": "r²SCAN+rVV10", "starting_structure": "a calculated one from the Alexandria database"}, "values": {"has_imaginary_modes": false, "highest_frequency_cm-1": 239, "optical_frequencies_at_gamma_cm-1": [35, 40, 50, 58, 67, 70, 135, 143, 155, 177, 180, 180, 182, 185, 196, 198, 201, 201, 208, 214, 218], "highest_longitudinal_frequency_at_gamma_cm-1": 239, "frequencies_at_zone_boundary_cm-1": {"q = (1, 0, 0)": [31, 32, 33, 34, 42, 44, 52, 56, 99, 101, 148, 167, 176, 180, 184, 186, 188, 191, 198, 202, 202, 212, 225, 228], "q = (1, 0, 1/2)": [34, 38, 48, 48, 49, 58, 59, 64, 107, 117, 121, 131, 176, 181, 183, 184, 197, 198, 200, 201, 214, 218, 219, 226], "q = (0, 0, 1/2)": [35, 37, 41, 42, 49, 60, 71, 76, 84, 92, 136, 153, 177, 178, 180, 182, 192, 197, 198, 201, 214, 216, 223, 231], "q = (1/2, 1/2, 1/2)": [38, 40, 43, 50, 53, 58, 74, 75, 136, 142, 152, 170, 180, 184, 186, 191, 193, 196, 199, 201, 202, 205, 214, 216], "q = (1/2, 1/2, 0)": [44, 49, 57, 61, 66, 67, 75, 79, 126, 138, 146, 156, 176, 179, 184, 190, 196, 197, 202, 204, 207, 210, 215, 216]}, "dispersion_cm-1": {"(ζ, 0, 0)": {"ζ = 0": [0, 0, 0, 35, 40, 50, 58, 67, 71, 135, 143, 155, 177, 180, 180, 184, 196, 198, 198, 201, 204, 208, 216, 237], "ζ = 1/4*": [10, 10, 27, 35, 40, 49, 58, 64, 68, 135, 145, 153, 176, 180, 180, 184, 195, 198, 198, 201, 204, 209, 216, 237], "ζ = 1/2*": [20, 20, 34, 38, 47, 50, 56, 57, 65, 131, 145, 158, 176, 180, 180, 185, 193, 197, 198, 202, 203, 211, 218, 234], "ζ = 3/4*": [27, 28, 33, 36, 45, 46, 54, 56, 80, 118, 147, 165, 176, 180, 182, 186, 190, 193, 198, 202, 202, 211, 222, 231], "ζ = 1": [31, 32, 33, 34, 42, 44, 52, 56, 99, 101, 148, 167, 176, 180, 184, 186, 188, 191, 198, 202, 202, 212, 225, 228]}, "(0, ζ, 0)": {"ζ = 0": [0, 0, 0, 35, 40, 51, 58, 67, 70, 135, 143, 155, 180, 180, 182, 185, 188, 196, 201, 201, 208, 214, 218, 230], "ζ = 1/4*": [30, 36, 46, 54, 58, 67, 71, 86, 88, 135, 144, 152, 175, 178, 183, 188, 193, 196, 197, 203, 210, 213, 217, 223], "ζ = 1/2*": [42, 47, 56, 60, 68, 72, 73, 79, 125, 141, 144, 157, 172, 182, 186, 191, 195, 197, 201, 204, 208, 212, 213, 216], "ζ = 3/4*": [35, 37, 45, 50, 56, 62, 78, 81, 109, 111, 145, 155, 177, 181, 183, 188, 194, 196, 198, 205, 209, 211, 218, 221], "ζ = 1": [31, 32, 33, 34, 42, 44, 52, 56, 99, 101, 148, 167, 176, 180, 184, 186, 188, 191, 198, 202, 202, 212, 225, 228]}, "(0, 0, ζ)": {"ζ = 0": [0, 0, 0, 35, 40, 50, 58, 67, 70, 136, 143, 155, 177, 180, 180, 183, 190, 197, 198, 201, 208, 214, 216, 234], "ζ = 1/8*": [10, 12, 24, 36, 45, 50, 58, 65, 72, 130, 144, 155, 177, 180, 180, 182, 191, 196, 198, 201, 210, 215, 217, 234], "ζ = 1/4*": [21, 23, 37, 47, 50, 53, 59, 63, 74, 119, 141, 156, 177, 178, 180, 182, 192, 196, 198, 201, 212, 216, 218, 233], "ζ = 3/8*": [31, 31, 38, 49, 49, 60, 67, 70, 76, 105, 137, 154, 177, 178, 180, 182, 192, 197, 198, 201, 213, 216, 221, 232], "ζ = 1/2": [35, 37, 41, 42, 49, 60, 71, 76, 84, 92, 136, 153, 177, 178, 180, 182, 192, 197, 198, 201, 214, 216, 223, 231]}}, "density_of_states": {"bin_width_cm-1": 20, "percent_of_modes": [1, 6, 15, 10, 3, 2, 5, 7, 6, 22, 20, 3]}, "mean_frequency_cm-1": 139, "mean_frequency_by_element_cm-1": {"Cd": 102, "Zn": 144, "Se": 155}, "debye_temperature_of_the_mean_frequency_K": 267, "widest_gap_cm-1": 0, "zero_point_energy_meV_per_atom": 25.8, "vibrational_free_energy_meV_per_atom": {"50 K": 25, "100 K": 18, "200 K": -6, "298 K": -42, "600 K": -196, "1000 K": -460}, "vibrational_entropy_J_per_K_mol_atoms": {"50 K": 6.8, "100 K": 16.3, "200 K": 30.4, "298 K": 39.7, "600 K": 56.8, "1000 K": 69.4}, "isochoric_heat_capacity_J_per_K_mol_atoms": {"50 K": 9.6, "100 K": 17.6, "200 K": 22.6, "298 K": 23.8, "600 K": 24.7, "1000 K": 24.8}, "isochoric_specific_heat_at_298_K_J_per_g_K": 0.284, "mean_on_site_force_constant_N_per_m": {"Cd": 95, "Zn": 96, "Se": 130}, "rms_displacement_along_one_axis_at_298_K_Å": null, "rms_displacement_along_one_axis_at_0_K_Å": null, "rms_displacement_by_axis_at_298_K_Å": null}, "ground_state": {"method": "r²SCAN+rVV10", "program": "dft", "energy_above_hull_meV_per_atom": 10, "magnetic_order": "none"}, "notes_on_the_results": {"notes": ["No mode is imaginary at the wavevectors that were calculated. Between them the interpolation dips to 8i cm⁻¹ in a few modes, which is probably its own error. Calculated directly at q = (1/8, 1/8, 1/8), where it gave 6i, the lowest mode is 20 cm⁻¹.", "The zone's boundary is listed only where a wave doubles the cell. The softest mode there has 56% of its kinetic energy on Cd and 38% on Se, and moves the atoms mostly along b. Cd moves furthest.", "The spectrum has no gap wider than 6 cm⁻¹.", "The displacements are unsettled and may be far off, and the sums at 50 to 200 K are less sure than the rest, since they rest on the longest waves, which the interpolation makes too soft.", "The remaining notes are on the crystal's structure and ground state.", "Another structure of this formula, one built by analogy in space group I-42d, lies 5 meV per atom below the crystal."]}, "run_times": {"this_property": ["r²SCAN+rVV10 single point, 34 runs (8 atoms): from 25 s (128 k-points) to 42 s (144 k-points) on 4 vCPUs (AMD EPYC), summing to 17 min.", "r²SCAN+rVV10 single point, 122 runs: from 14 s (16 atoms, 64 k-points) to 3.1 min (64 atoms, 18 k-points) on 16 vCPUs, summing to 78 min.", "r²SCAN DFPT permittivity and Born charges with their ground state (8 atoms, 128 k-points, 363-point k-mesh for the density and further k-points of its own for the field's response): 1.7 min on 16 vCPUs (AMD EPYC).", "phonopy, phonon spectrum and thermal properties from given force constants (8 atoms): 2 s on 4 vCPUs (AMD EPYC).", "phonopy, phonon density of states from given force constants (8 atoms): 3 s on 4 vCPUs (AMD EPYC).", "phonopy, phonon dispersion from given force constants (8 atoms): 2 s on 4 vCPUs (AMD EPYC).", "Together these used 22 vCPU-hours."]}}